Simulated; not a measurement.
{"formula": "NdTa3O9", "space_group": "P2_1/m", "property": "electric field gradients and quadrupole couplings", "method": {"name": "r²SCAN", "program": "our DFT code", "known_error": "In our tests on 74 crystals, 83 quadrupole couplings of various elements lay typically 10% from the measured ones, and within 25% four times in five, though small ones can be far off."}, "notes": ["The gradients are for atoms at rest. Vzz is the tensor's principal value of largest size. A coupling is the size of eQVzz/h, for the isotope's tabulated quadrupole moment Q (Stone, IAEA, INDC(NDS)-0833, 2021). A site's number counts its element's sites in the structure's order.", "Spin–orbit coupling is left out, which can move the gradients at and beside Ta. In our tests it moved some heavy elements' by next to nothing, and Bi's in Bi₂Se₃ by over half.", "Any hyperfine field from the 4f moments of Nd is left out.", "The remaining notes are on the crystal's structure and ground state.", "Nd is calculated as trivalent, with its 4f electrons held in the core, so their moment and levels are left out. Its PAW file is pslibrary's, regenerated with an added f projector that was set by agreement with VASP.", "The gap in r²SCAN is usually too narrow, but the 4f levels that are left out, above all Pr's and Tb's, can really lie inside a wide gap, and make the real one narrower still.", "The ground state's values with spin–orbit coupling are our DFT code's without it, plus the changes that VASP finds in r²SCAN, since our DFT code can't add it with our PAW files that hold 4f electrons in the core."], "caution": "Some of these results are doubtful; see the notes after them.", "structure": {"cell": {"a": 5.404, "b": 7.546, "c": 8.217, "beta": 92.43}, "sites": [["Nd", "2e", 0.0333, 0.25, 0.4341], ["Ta", "2a", 0, 0, 0], ["Ta", "4f", 0.4739, 0.0073, 0.6992], ["O", "2e", 0.0866, 0.25, 0.9842], ["O", "2e", 0.3523, 0.25, 0.6608], ["O", "2e", 0.441, 0.25, 0.3116], ["O", "4f", 0.1544, 0.5558, 0.7869], ["O", "4f", 0.2662, 0.5377, 0.467], ["O", "4f", 0.3179, 0.5495, 0.1217]], "relaxed_in": "r²SCAN", "starting_structure": "a measured one from the Crystallography Open Database"}, "values": {"sites": {"Nd": {"Vzz_1e21_V_per_m2": null}, "Ta1": {"Vzz_1e21_V_per_m2": -25.0, "asymmetry": 0.52, "isotope": "181Ta", "quadrupole_coupling_size_MHz": 1919, "highest_NQR_line_MHz": 399}, "Ta2": {"Vzz_1e21_V_per_m2": 11.8, "asymmetry": 0.89, "isotope": "181Ta", "quadrupole_coupling_size_MHz": 902, "highest_NQR_line_MHz": 177}, "O1": {"Vzz_1e21_V_per_m2": 0.68, "asymmetry": 0.73, "Vzz_axis": "along b", "isotope": "17O", "quadrupole_coupling_size_MHz": 0.421, "highest_NQR_line_MHz": 0.116}, "O2": {"Vzz_1e21_V_per_m2": 1.94, "asymmetry": 0.78, "Vzz_axis": "along b", "isotope": "17O", "quadrupole_coupling_size_MHz": 1.2, "highest_NQR_line_MHz": 0.329}, "O3": {"Vzz_1e21_V_per_m2": -2.84, "asymmetry": 0.66, "Vzz_axis": "along c", "isotope": "17O", "quadrupole_coupling_size_MHz": 1.76, "highest_NQR_line_MHz": 0.491}, "O4": {"Vzz_1e21_V_per_m2": 2.87, "asymmetry": 0.96, "Vzz_axis": "towards a neighbouring Ta", "isotope": "17O", "quadrupole_coupling_size_MHz": 1.78, "highest_NQR_line_MHz": 0.474}, "O5": {"Vzz_1e21_V_per_m2": -1.39, "asymmetry": 0.39, "Vzz_axis": "at 78° to its shortest bond (to Ta)", "isotope": "17O", "quadrupole_coupling_size_MHz": 0.863, "highest_NQR_line_MHz": 0.252}, "O6": {"Vzz_1e21_V_per_m2": -1.44, "asymmetry": 0.64, "Vzz_axis": "at 66° to its shortest bond (to Ta)", "isotope": "17O", "quadrupole_coupling_size_MHz": 0.891, "highest_NQR_line_MHz": 0.25}}}, "ground_state": {"method": "r²SCAN", "program": "our DFT code", "energy_above_hull_meV_per_atom": 0, "magnetic_order_without_4f_moments": "none"}, "notes_on_the_results": {"notes": ["In 10²¹ V/m², Vzz comes out as +13.3 (asymmetry 0.06) at Nd. That isn't given as a value, since the 4f electrons are frozen as a round shell, which leaves out their own gradient.", "By Löwdin's projections, O2's p orbital along the axis of Vzz holds 1.62 electrons, and the two across it 1.68 each on average; O3's p orbital along the axis of Vzz holds 1.71 electrons, and the two across it 1.64 each on average; O4's p orbital along the axis of Vzz holds 1.61 electrons, and the two across it 1.68 each on average. These counts move charge from anions to cations, so they compare only between sites with like neighbours, and to about 0.03 electron. In our tests an imbalance of under 0.2 electron followed the gradient poorly.", "Where the asymmetry is near 1, Vzz's sign and axis say little.", "The remaining notes are on the crystal's structure and ground state.", "Learned potentials relaxed some other structures of this formula and put them higher, and DFT didn't calculate them, so one may still be lower."]}, "run_times": {"this_property": ["Our DFT code, r²SCAN single point with electric field gradients (26 atoms, 112 k-points): 12 s on 16 vCPUs (AMD EPYC).", "Our DFT code, r²SCAN single point (26 atoms, 112 k-points): 17 s on 16 vCPUs (AMD EPYC).", "Together these used 7.7 vCPU-minutes."]}}